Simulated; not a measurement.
{"formula": "CuIn3Se5", "space_group": "P1", "property": "band gap under pressure", "method": {"name": "r²SCAN+rVV10, from cells of slightly less and more volume with the shape and atoms relaxed, at 0 K", "program": "dft", "known_error": "In our tests of r²SCAN on nine mostly stiff crystals without moments, the gap's dE/d ln V was on average 1.0 eV from the measured one and its dE/dP 7 meV per GPa, though a soft crystal's error per GPa can be many times that."}, "notes": ["The remaining notes are on the crystal's structure and ground state.", "r²SCAN+rVV10 puts Cu's and Ag's filled d levels too high, so such a compound's gap is typically 0.6 to 1.1 eV too narrow, and can close."], "caution": "Some of these results are doubtful; see the notes after them.", "values": {"gap_slope_with_pressure_meV_per_GPa": 24.2, "gap_slope_with_log_volume_eV": -0.92, "least_direct_gap_slope_with_log_volume_eV": -0.92, "hydrostatic_bulk_modulus_GPa": 38.0}, "structure": {"cell": {"a": 5.736, "b": 7.06, "c": 7.08, "alpha": 80.2, "beta": 66.19, "gamma": 66.24}, "sites": [["Cu", "1a", 0, 0, 0], ["In", "1a", 0.4312, 0.3665, 0.8015], ["In", "1a", 0.6547, 0.5809, 0.1975], ["In", "1a", 0.8395, 0.8003, 0.5813], ["Se", "1a", 0.0921, 0.2536, 0.1195], ["Se", "1a", 0.2747, 0.4571, 0.484], ["Se", "1a", 0.4509, 0.7052, 0.9007], ["Se", "1a", 0.6509, 0.9188, 0.2889], ["Se", "1a", 0.9229, 0.0933, 0.683]], "relaxed_in": "r²SCAN+rVV10", "starting_structure": "a calculated one from the Materials Project"}, "ground_state": {"method": "r²SCAN+rVV10", "program": "dft", "energy_above_hull_meV_per_atom": 4, "band_gap_eV": 0.55, "magnetic_order": "none"}, "notes_on_the_results": {"notes": ["With 2% less and more volume (steps of 0.02 in ln V), and the shape and atoms relaxed, the pressure changes by +0.81 and −0.72 GPa, which is a bulk modulus of 38.0 GPa. Each 1% of volume changes a by 0.35%, b by 0.32% and c by 0.34%, and the angles too.", "The r²SCAN+rVV10 gap changes by +18 meV when squeezed and by −18 meV when stretched, so dE/d ln V is −0.92 eV and dE/dP is 24.2 meV per GPa.", "The gap stays direct, so the least direct gap has nearly the same slope.", "A slope of under 1 eV in the volume is within the method's error, so even its sign is unsure."]}, "run_times": {"this_property": ["r²SCAN+rVV10 relaxation in a fixed cell, 9 runs (9 atoms, 210 k-points): from 37 s (3 steps) to 86 s (4 steps) on 16 vCPUs (AMD EPYC), summing to 9.6 min.", "r²SCAN+rVV10 single point with band energies, 3 runs (9 atoms, 120 k-points, bands at 68 k-points): 16 to 17 s each on 16 vCPUs (AMD EPYC), summing to 49 s.", "Together these used 2.8 vCPU-hours."]}}